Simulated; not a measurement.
{"subject": "InGaZnO₄ with Pb on 11.1% of the Ga sites (1.4×10²¹ cm⁻³)", "series": ["Dopants on 11.1% of the Ga sites of InGaZnO₄ (1.4×10²¹ cm⁻³)", "Pb on Ga in InGaZnO₄"], "host": {"name": "InGaZnO₄", "space_group": "R3m", "conventional_vectors_ang": {"a": [-1.655, 2.867, 0.0], "b": [3.311, 0.0, 0.0], "c": [0.0, 0.0, -25.765]}, "about": "Its lattice was relaxed beforehand in our DFT code, with r²SCAN. It's a crystal with its Ga and Zn in separate layers. Real IGZO has those mixed, and in transistors is mostly amorphous.", "conduction_edge_at": "Γ", "valence_edge_at": "0.33 of the way from Γ to Z"}, "cell": {"about": "One neutral dopant in a periodic cell with the undoped lattice, so the dopants form an ordered array, all of them substitutional, with no pairs, clusters or compensating defects. It doesn't show whether so much can be dissolved, or how much of it would be active in a real sample. In particular, one neutral dopant can't form a negative DX centre by taking another's electron.", "formula": "Zn9In9Ga8O36Pb", "nearest_dopants_apart_ang": 9.9, "vectors_ang": [[-4.966, 8.601, 0.0], [9.932, 0.0, 0.0], [4.966, -0.956, -8.588]]}, "structure": {"method": "r²SCAN in VASP 6.6.1 (our patched build), on a k-mesh of 3×3×3, through Γ, with our own optimiser. PBEsol first relaxed 6 starts with no symmetry in a cell of 63 atoms: the dopant on its site, with its neighbours moved out or in, with a bond broken in either of two ways, and shaken. r²SCAN then relaxed the lowest few there, each with the symmetry that it nearly had, and the best once more with no symmetry and a bond stretched. A form with less symmetry is taken only if it's lower by about 0.03 eV. In r²SCAN, a dopant whose valence differs from the replaced atom's began with a moment, and unless one is given lost it, or was lower without it. A hybrid's own relaxation, which wasn't run, might trap a carrier that this leaves free.", "site": "Ga site, beside 5 O", "point_group": "m", "dopant's_move_ang": 0.06, "bonds_ang": ["O 2.160", "O 2.163", "O 2.163", "O 2.180", "O 2.221"], "moment_bohr_magnetons": 0.93, "the_replaced_atom's_bonds_ang": ["O 1.911", "O 1.911", "O 1.911", "O 1.954", "O 1.971"], "atoms_near_the_dopant_ang": ["Pb 0.000 0.000 0.000", "O 0.000 -2.160 0.018", "O -1.875 1.080 0.013", "O 1.875 1.080 0.013", "O 0.000 -0.004 2.180", "O 0.000 -0.004 -2.221", "Zn 1.725 1.001 -2.511", "Zn -1.725 1.001 -2.511", "Zn 0.000 -2.001 -2.519", "Ga -1.672 2.924 0.064", "Ga 1.672 2.924 0.064", "Ga 3.370 -0.016 0.069", "Ga -3.370 -0.016 0.069", "Ga 1.695 -2.913 0.062", "Ga -1.695 -2.913 0.062", "In -1.672 0.964 3.141", "In 1.672 0.964 3.141", "In 0.000 -1.940 3.149", "O 0.000 3.827 0.035", "O 3.317 -1.917 0.046", "O -3.317 -1.917 0.046", "O 3.324 -0.024 -1.928", "O -3.324 -0.024 -1.928", "O 1.678 -2.881 -1.922", "O -1.678 -2.881 -1.922", "O -1.651 2.895 -1.927", "O 1.651 2.895 -1.927", "O -1.633 2.870 2.022", "O 1.633 2.870 2.022", "O 1.664 -2.858 2.023", "O -1.664 -2.858 2.023", "O 3.316 -0.011 2.030", "O -3.316 -0.011 2.030"], "notes": ["This cell's shape keeps only a mirror of the crystal's symmetry."]}, "lattice_strain": {"method": "r²SCAN in VASP 6.6.1 (our patched build): the doped cell's stress, less the undoped cell's and corrected for the plane waves' cutoff and the forces left on its atoms, over the host's stiffness. This is the strain that would free the cell, to first order, averaged over the dopant's orientations. It includes the free carriers' own effect. The bands below are at the undoped lattice, and the gap's further change is the undoped host's under this strain, in r²SCAN.", "known_error": "Against measured lattices, for 17 dopants in Si, Ge, diamond, GaAs, GaSb and two oxides, the median error in the strain over the dopants' density was 0.25 Å³, or 9%, with every sign right, which passed our check. In those oxides, Nb's in SrTiO₃ was 1% too large, and Sn's in In₂O₃ 37% too small. It has no layered host.", "mean_linear_strain_percent": 0.719, "by_axis_percent": {"across c": 0.822, "along c": 0.512}, "linear_strain_over_the_dopants'_density_ang3": 5.28, "gap's_further_change_eV": -0.078}, "bands": {"method": "Each method is a self-consistent run in VASP 6.6.1 (our patched build) on the structure above, with a Gaussian smearing of 0.08 eV and no spin–orbit coupling. Our own script unfolds its orbitals by projecting them on the host's Bloch states. A doped cell's band edge is where most of the weight of the host's edge state has gone, so the dopant's own states may lie in the gap beyond it. Where the dopant splits degenerate states, an edge or valley is the mean of those that fold onto one k-point of the cell. Changes are from the same cell with no dopant, and an edge's own shift is against the mean potential at the cores of the host's atoms beyond the dopant's neighbours. A share on an atom is that of the weight within all the atoms' spheres. Carriers count as free where over half of their orbital (or 35%, if that gives a whole number of them) lies on the host's few states nearest the edge, or nearly all on its nearest dozen, and the edge itself holds some. Two filled orbitals that share one such state evenly count as one. The plane waves reach 430 eV, with the PAW files Ga_d_GW, In_d_GW, O_GW, Pb_d_GW and Zn_GW. HSE06 takes Pb_d for the dopant. Levels are from the doped cell's valence edge, and their ranges are over the k-points that were run. The dopant's own are the states with over a quarter of their weight on it, within the energies that were looked at. For these levels, an edge that isn't well defined is taken as the undoped cell's, aligned by the potential at the cores, or, in a cell with no free carriers or partly filled band, as its lowest empty level, if that is higher.", "known_error": "Which of a dopant's carriers are bound, and its own levels, weren't checked against measurements, and one dopant in a cell can't be a mixture of charge states. Mo on 6.25% of In₂O₃'s In sites has no free electrons here in HSE06, though measured Mo-doped films have 2 to 5×10²⁰ cm⁻³. In our tests on F in ZnO and Al in Si, a cutoff of 620 eV with finer grids moved the meta-GGAs' change of gap, Fermi level and mass by at most 1%. For Al in 54 atoms of Si, a finer k-mesh moved HSE06's by 3%, 1% and under 1%. The array's shape matters. For 147 dopants in two shapes of cell, scaled to one concentration, r²SCAN's change of gap differed by a median of 0.012 eV (28% of it), and for one in ten by over 0.04 eV, or more than its own size. ", "HSE06, a screened hybrid": {"k_mesh": "2×2×2, shifted off Γ", "spin": "It was started with a moment, and the array's moments are all parallel. An edge's level is the two spins' mean.", "outcome": "It gives no free carriers.", "moment_bohr_magnetons": {"cell": 1.0, "in_the_dopant's_sphere": 0.23, "in_its_neighbours'": 0.54}, "undoped_gap_eV": 2.995, "conduction_edge": {"note": "It isn't well defined, since the dopant spreads its weight over levels that lie well apart.", "split_in_the_majority_spin_between": [{"shift_eV": -1.372, "weight_percent": 51}, {"shift_eV": 0.763, "weight_percent": 48}]}, "valence_edge": {"shift_eV": 0.017, "weight_kept_percent": 95, "on_the_dopant_percent": 0.1, "minority_spin_over_majority_eV": 0.018}, "gap_between_the_cell's_filled_and_empty_bands_at_the_k_points_run_eV": 0.41, "impurity_bands_in_the_gap": [{"spin": "majority", "range_at_its_few_k_points_eV": [1.61, 2.08], "on_the_dopant_percent": 31, "on_its_neighbours_percent": 51, "can_hold_electrons": 1}], "dopant's_own_levels": [{"shell": "s", "spin": "majority", "range_at_its_few_k_points_eV": [1.93, 2.08], "on_the_dopant_percent": 31}], "energies_looked_at_eV": [-1.1, 6.5], "notes": ["Its k-mesh is too coarse to give a wide band's mean level or filling, and may part one such band into several entries."]}, "r²SCAN, a meta-GGA": {"k_mesh": "3×3×3, through Γ", "spin": "It was started with a moment, and the array's moments are all parallel. An edge's level is the two spins' mean.", "outcome": "The dopant mixes so strongly with the host's conduction band that its electrons are neither clearly free nor clearly bound, so they are given no number, Fermi level or mass.", "moment_bohr_magnetons": {"cell": 0.93, "in_the_dopant's_sphere": 0.25, "in_its_neighbours'": 0.5}, "undoped_gap_eV": 1.749, "conduction_edge": {"note": "It isn't well defined, since the dopant spreads its weight over levels that lie well apart.", "split_in_the_majority_spin_between": [{"shift_eV": -0.808, "weight_percent": 64}, {"shift_eV": 0.89, "weight_percent": 34}]}, "valence_edge": {"shift_eV": 0.016, "weight_kept_percent": 95, "on_the_dopant_percent": 0.1, "minority_spin_over_majority_eV": 0.014}, "gap_between_the_cell's_filled_and_empty_bands_at_the_k_points_run_eV": -0.293, "impurity_bands_in_the_gap": [{"spin": "majority", "mean_eV": 1.43, "range_eV": [0.92, 1.54], "filled_percent": 96, "on_the_dopant_percent": 32, "on_its_neighbours_percent": 46, "can_hold_electrons": 1}], "dopant's_own_levels": [{"shell": "s", "lies": "in the gap", "spin": "majority", "mean_eV": 1.45, "range_eV": [1.33, 1.54], "filled_percent": 96, "on_the_dopant_percent": 33}, {"shell": "s", "lies": "in the conduction band", "spin": "minority", "mean_eV": 1.96, "range_eV": [1.78, 2.08], "filled_percent": 0, "on_the_dopant_percent": 30}], "energies_looked_at_eV": [-1.2, 5.2], "notes": ["The cell's own gap is negative, as its filled and empty bands overlap."]}, "TASK, a meta-GGA made for band gaps": {"k_mesh": "3×3×3, through Γ", "spin": "It was started with a moment, and the array's moments are all parallel. An edge's level is the two spins' mean.", "outcome": "It gives no free carriers.", "moment_bohr_magnetons": {"cell": 0.99, "in_the_dopant's_sphere": 0.31, "in_its_neighbours'": 0.57}, "undoped_gap_eV": 2.671, "conduction_edge": {"note": "It isn't well defined, since the dopant spreads its weight over levels that lie well apart.", "split_in_the_majority_spin_between": [{"shift_eV": -1.423, "weight_percent": 44}, {"shift_eV": 0.63, "weight_percent": 55}]}, "valence_edge": {"shift_eV": 0.025, "weight_kept_percent": 96, "on_the_dopant_percent": 0.1, "minority_spin_over_majority_eV": 0.023}, "gap_between_the_cell's_filled_and_empty_bands_at_the_k_points_run_eV": 0.203, "impurity_bands_in_the_gap": [{"spin": "majority", "mean_eV": 1.53, "range_eV": [1.22, 1.6], "filled_percent": 100, "on_the_dopant_percent": 35, "on_its_neighbours_percent": 50, "can_hold_electrons": 1}, {"spin": "minority", "mean_eV": 2.24, "range_eV": [1.81, 2.35], "filled_percent": 0, "on_the_dopant_percent": 35, "on_its_neighbours_percent": 47, "can_hold_electrons": 1}], "dopant's_own_levels": [{"shell": "s", "lies": "in the gap", "spin": "majority", "mean_eV": 1.53, "range_eV": [1.22, 1.6], "filled_percent": 100, "on_the_dopant_percent": 35}, {"shell": "s", "lies": "in the gap", "spin": "minority", "mean_eV": 2.26, "range_eV": [2.15, 2.35], "filled_percent": 0, "on_the_dopant_percent": 35}], "energies_looked_at_eV": [-1.2, 6.1]}, "LAK, a meta-GGA made for gaps and bonding": {"k_mesh": "3×3×3, through Γ", "spin": "It was started with a moment, and the array's moments are all parallel. An edge's level is the two spins' mean.", "outcome": "The dopant mixes so strongly with the host's conduction band that its electrons are neither clearly free nor clearly bound, so they are given no number, Fermi level or mass.", "moment_bohr_magnetons": {"cell": 0.93, "in_the_dopant's_sphere": 0.28, "in_its_neighbours'": 0.53}, "undoped_gap_eV": 1.981, "conduction_edge": {"note": "It isn't well defined, since the dopant spreads its weight over levels that lie well apart.", "split_in_the_majority_spin_between": [{"shift_eV": -0.985, "weight_percent": 57}, {"shift_eV": 0.8, "weight_percent": 42}]}, "valence_edge": {"shift_eV": 0.017, "weight_kept_percent": 95, "on_the_dopant_percent": 0.1, "minority_spin_over_majority_eV": 0.017}, "gap_between_the_cell's_filled_and_empty_bands_at_the_k_points_run_eV": -0.035, "impurity_bands_in_the_gap": [{"spin": "majority", "mean_eV": 1.4, "range_eV": [0.98, 1.5], "filled_percent": 96, "on_the_dopant_percent": 33, "on_its_neighbours_percent": 48, "can_hold_electrons": 1}], "dopant's_own_levels": [{"shell": "s", "lies": "in the gap", "spin": "majority", "mean_eV": 1.42, "range_eV": [1.32, 1.5], "filled_percent": 96, "on_the_dopant_percent": 33}, {"shell": "s", "lies": "in the conduction band", "spin": "minority", "mean_eV": 2.14, "range_eV": [1.97, 2.27], "filled_percent": 0, "on_the_dopant_percent": 31}], "energies_looked_at_eV": [-1.2, 5.5], "notes": ["The cell's own gap is negative, as its filled and empty bands overlap."]}, "agreement": "The methods that give one agree on the number of free carriers."}, "run_times": ["PBEsol relaxation of a doped cell in VASP, 6 runs (63 atoms): 304 to 717 s each on 8 vCPUs (AMD EPYC, Intel Xeon).", "r²SCAN relaxation of a doped cell in VASP, 2 runs (63 atoms): 5,710 to 8,597 s each on 32 vCPUs (AMD EPYC).", "r²SCAN bands of the doped cell in VASP (63 atoms): 1,587 s on 32 vCPUs (AMD EPYC).", "r²SCAN bands of the undoped cell in VASP (63 atoms): 794 s on 32 vCPUs (AMD EPYC).", "TASK bands of the doped cell in VASP (63 atoms): 2,023 s on 32 vCPUs (Intel Xeon).", "TASK bands of the undoped cell in VASP (63 atoms): 708 s on 32 vCPUs (AMD EPYC).", "LAK bands of the doped cell in VASP (63 atoms): 1,670 s on 32 vCPUs (Intel Xeon).", "LAK bands of the undoped cell in VASP (63 atoms): 968 s on 32 vCPUs (AMD EPYC).", "HSE06 bands of the doped cell in VASP (63 atoms): 10,755 s on 32 vCPUs (Intel Xeon).", "HSE06 bands of the undoped cell in VASP (63 atoms): 6,429 s on 32 vCPUs (AMD EPYC).", "r²SCAN stress of the doped cell in VASP (63 atoms): 2,785 s on 32 vCPUs (AMD EPYC).", "r²SCAN stress of the undoped cell in VASP (63 atoms): 613 s on 32 vCPUs (AMD EPYC)."]}